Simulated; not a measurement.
{"material": "amorphous P₂Zn₂O₇ on 4H-SiC", "family": "amorphous insulators on GaN and silicon carbide", "design": {"channel": "4H-SiC", "host": "P", "guest": "Zn", "share": 0.5, "nitrogen": 0}, "what": "one periodic stack of amorphous P₂Zn₂O₇ and 4H-SiC(0001), with two interfaces", "formula": "Zn20C120H24O82P20Si120", "method": "Quenched from the melt with the learned potential PET-MAD, and partly relaxed in r²SCAN with the channel's inner planes held. The barriers use this stack's line-up, HSE06 edges for the channel, and dielectric-dependent PBE0 edges for the vibrating glass. The channel is two mirrored halves, whose backs are capped with hydrogen and face each other across a gap.", "check_against_measurements": {"summary": "Barriers for holes were compared with 18 photoemission values from three groups, mostly of simple oxides on GaN. A change of insulator within one group's values was 0.63 eV off, against 1.03 eV for predicting no change, but among the metal oxides alone it was hardly better than predicting no change. Barriers for electrons failed the same check (1.6 eV off, no better than no change), and oxynitrides, the interface's own dipole and the other properties are unchecked.", "properties": {"barrier for holes": {"bar": "missed, with an error in a change of 0.63 eV, where 0.5 was allowed and predicting no change gives 1.03", "least_change_taken_as_resolved": "0.65 eV"}}, "failed": {"barrier for electrons": "an error in a change of 1.63 eV, against a bar of 0.50 and 1.60 for predicting no change"}}, "known_limit": "Against 12 measured cases on GaN and SiC, ten of this method's conduction edges were within about 0.8 eV, as often high as low. MgO's was about 3 eV too low, and that of an oxide of Al and Ti 1.5 eV too high. So a change in the barrier for electrons between insulators was no better than predicting none.", "caveats": ["By our own rule, a cell is partly crystallised if its cations' strongest Bragg peak is over half a perfect crystal's. Glassy ones have 0.15 to 0.4 of it, and some lie between.", "The hybrid's gaps of these glasses can miss those of real films by about 2 eV either way. Silica's is 9.9 eV against a measured 8.9 (Afanas'ev and Stesmans, 2000), and MgO's barriers on GaN are 2.3 eV for holes and 0.1 for electrons, against a measured 1.2 and 2.8 (Supardan and colleagues, 2019)."], "quench_ps": 14.4, "partly_crystallised": false, "strongest_bragg_peak_of_the_cations": 0.178, "barriers_ev": {"electrons": 1.14, "holes": 3.285}, "r2scan_gap_at_one_k_point_ev": 1.974, "largest_force_left_ev_angstrom": 0.171, "structure_from_learned_potential": {"lattice_angstrom": [[9.228, 5.328, 0.0], [-9.228, 5.328, 0.0], [0.0, 0.0, 47.191]], "sites_fractional": [["Si", 0.0033, 0.5067, 0.5794], ["Si", 0.1683, 0.8366, 0.5781], ["Si", 0.9991, 0.004, 0.5795], ["Si", 0.169, 0.3412, 0.5832], ["Si", 0.3319, 0.6718, 0.5801], ["Si", 0.3293, 0.167, 0.5803], ["Si", 0.5021, 0.4981, 0.5829], ["Si", 0.6712, 0.8381, 0.5798], ["Si", 0.5027, 0.0083, 0.5814], ["Si", 0.6641, 0.3307, 0.58], ["Si", 0.8343, 0.6709, 0.5828], ["Si", 0.8361, 0.1647, 0.5788], ["C", 0.1676, 0.6694, 0.5652], ["C", 0.3354, 0.0021, 0.5668], ["C", 0.1643, 0.1729, 0.5676], ["C", 0.3363, 0.5047, 0.5691], ["C", 0.5013, 0.8381, 0.5689], ["C", 0.4998, 0.3335, 0.567], ["C", 0.6666, 0.6677, 0.5684], ["C", 0.8338, 0.0004, 0.5649], ["C", 0.6696, 0.168, 0.567], ["C", 0.8326, 0.5016, 0.5685], ["C", 0.0006, 0.8365, 0.5676], ["C", 0.0015, 0.3373, 0.5683], ["Si", 0.1669, 0.6669, 0.5263], ["Si", 0.3341, 0.0005, 0.5271], ["Si", 0.1661, 0.1685, 0.5276], ["Si", 0.3339, 0.5003, 0.5282], ["Si", 0.5001, 0.8343, 0.5277], ["Si", 0.5, 0.3336, 0.5275], ["Si", 0.6666, 0.6664, 0.528], ["Si", 0.8334, 0.9998, 0.5262], ["Si", 0.6667, 0.1666, 0.5271], ["Si", 0.8328, 0.5004, 0.5277], ["Si", 0.9995, 0.8337, 0.5274], ["Si", 0.0008, 0.334, 0.5276], ["C", 0.1667, 0.5, 0.5141], ["C", 0.3333, 0.8333, 0.5141], ["C", 0.1667, 1.0, 0.5141], ["C", 0.3333, 0.3333, 0.5141], ["C", 0.5, 0.6667, 0.5141], ["C", 0.5, 0.1667, 0.5141], ["C", 0.6667, 0.5, 0.5141], ["C", 0.8333, 0.8333, 0.5141], ["C", 0.6667, 1.0, 0.5141], ["C", 0.8333, 0.3333, 0.5141], ["C", 0.0, 0.6667, 0.5141], ["C", 0.0, 0.1667, 0.5141], ["Si", 0.1667, 0.5, 0.474], ["Si", 0.3333, 0.8333, 0.474], ["Si", 0.1667, 1.0, 0.474], ["Si", 0.3333, 0.3333, 0.474], ["Si", 0.5, 0.6667, 0.474], ["Si", 0.5, 0.1667, 0.474], ["Si", 0.6667, 0.5, 0.474], ["Si", 0.8333, 0.8333, 0.474], ["Si", 0.6667, 1.0, 0.474], ["Si", 0.8333, 0.3333, 0.474], ["Si", 0.0, 0.6667, 0.474], ["Si", 0.0, 0.1667, 0.474], ["C", 0.1667, 0.6667, 0.4606], ["C", 0.3333, 0.0, 0.4606], ["C", 0.1667, 0.1667, 0.4606], ["C", 0.3333, 0.5, 0.4606], ["C", 0.5, 0.8333, 0.4606], ["C", 0.5, 0.3333, 0.4606], ["C", 0.6667, 0.6667, 0.4606], ["C", 0.8333, 0.0, 0.4606], ["C", 0.6667, 0.1667, 0.4606], ["C", 0.8333, 0.5, 0.4606], ["C", 0.0, 0.8333, 0.4606], ["C", 0.0, 0.3333, 0.4606], ["Si", 0.1667, 0.6667, 0.4206], ["Si", 0.3333, 0.0, 0.4206], ["Si", 0.1667, 0.1667, 0.4206], ["Si", 0.3333, 0.5, 0.4206], ["Si", 0.5, 0.8333, 0.4206], ["Si", 0.5, 0.3333, 0.4206], ["Si", 0.6667, 0.6667, 0.4206], ["Si", 0.8333, 0.0, 0.4206], ["Si", 0.6667, 0.1667, 0.4206], ["Si", 0.8333, 0.5, 0.4206], ["Si", 0.0, 0.8333, 0.4206], ["Si", 0.0, 0.3333, 0.4206], ["C", 1.0, 0.5, 0.4074], ["C", 0.1667, 0.8333, 0.4074], ["C", 0.0, 0.0, 0.4074], ["C", 0.1667, 0.3333, 0.4074], ["C", 0.3333, 0.6667, 0.4074], ["C", 0.3333, 0.1667, 0.4074], ["C", 0.5, 0.5, 0.4074], ["C", 0.6667, 0.8333, 0.4074], ["C", 0.5, 1.0, 0.4074], ["C", 0.6667, 0.3333, 0.4074], ["C", 0.8333, 0.6667, 0.4074], ["C", 0.8333, 0.1667, 0.4074], ["Si", 1.0, 0.5, 0.3673], ["Si", 0.1667, 0.8333, 0.3673], ["Si", 0.0, 0.0, 0.3673], ["Si", 0.1667, 0.3333, 0.3673], ["Si", 0.3333, 0.6667, 0.3673], ["Si", 0.3333, 0.1667, 0.3673], ["Si", 0.5, 0.5, 0.3673], ["Si", 0.6667, 0.8333, 0.3673], ["Si", 0.5, 1.0, 0.3673], ["Si", 0.6667, 0.3333, 0.3673], ["Si", 0.8333, 0.6667, 0.3673], ["Si", 0.8333, 0.1667, 0.3673], ["C", 0.1667, 0.6667, 0.3539], ["C", 0.3333, 0.0, 0.3539], ["C", 0.1667, 0.1667, 0.3539], ["C", 0.3333, 0.5, 0.3539], ["C", 0.5, 0.8333, 0.3539], ["C", 0.5, 0.3333, 0.3539], ["C", 0.6667, 0.6667, 0.3539], ["C", 0.8333, 0.0, 0.3539], ["C", 0.6667, 0.1667, 0.3539], ["C", 0.8333, 0.5, 0.3539], ["C", 0.0, 0.8333, 0.3539], ["C", 0.0, 0.3333, 0.3539], ["H", 0.1667, 0.6667, 0.3312], ["H", 0.3333, 0.0, 0.3312], ["H", 0.1667, 0.1667, 0.3312], ["H", 0.3333, 0.5, 0.3312], ["H", 0.5, 0.8333, 0.3312], ["H", 0.5, 0.3333, 0.3312], ["H", 0.6667, 0.6667, 0.3312], ["H", 0.8333, 0.0, 0.3312], ["H", 0.6667, 0.1667, 0.3312], ["H", 0.8333, 0.5, 0.3312], ["H", 0.0, 0.8333, 0.3312], ["H", 0.0, 0.3333, 0.3312], ["Si", 0.0025, 0.5066, 0.9984], ["Si", 0.1695, 0.8346, 0.0018], ["Si", 0.9954, 0.9938, 0.9985], ["Si", 0.1668, 0.3304, 0.999], ["Si", 0.3285, 0.6636, 0.9974], ["Si", 0.335, 0.1695, 0.0026], ["Si", 0.4973, 0.4998, 0.0014], ["Si", 0.6603, 0.8332, 0.9988], ["Si", 0.5025, 0.9993, 0.9993], ["Si", 0.6636, 0.3352, 0.0016], ["Si", 0.8318, 0.6709, 0.9997], ["Si", 0.8356, 0.1753, 0.998], ["C", 0.1664, 0.6672, 0.0138], ["C", 0.337, 0.0036, 0.0137], ["C", 0.1632, 0.1613, 0.0125], ["C", 0.332, 0.4995, 0.013], ["C", 0.4952, 0.8314, 0.013], ["C", 0.499, 0.3353, 0.0153], ["C", 0.6649, 0.6675, 0.013], ["C", 0.8327, 0.0034, 0.0113], ["C", 0.6674, 0.1691, 0.0127], ["C", 0.8325, 0.5026, 0.012], ["C", 0.9987, 0.8328, 0.0135], ["C", 0.0013, 0.3376, 0.0123], ["Si", 0.1669, 0.6662, 0.0532], ["Si", 0.3344, 0.0004, 0.0536], ["Si", 0.1653, 0.1653, 0.0531], ["Si", 0.333, 0.5005, 0.053], ["Si", 0.4986, 0.8325, 0.0528], ["Si", 0.4998, 0.3337, 0.0545], ["Si", 0.6662, 0.667, 0.0532], ["Si", 0.8335, 0.0012, 0.0523], ["Si", 0.6671, 0.1668, 0.0531], ["Si", 0.8338, 0.5009, 0.053], ["Si", 0.9994, 0.8332, 0.0534], ["Si", 0.0002, 0.3343, 0.0526], ["C", 0.1667, 0.5, 0.0666], ["C", 0.3333, 0.8333, 0.0666], ["C", 0.1667, 1.0, 0.0666], ["C", 0.3333, 0.3333, 0.0666], ["C", 0.5, 0.6667, 0.0666], ["C", 0.5, 0.1667, 0.0666], ["C", 0.6667, 0.5, 0.0666], ["C", 0.8333, 0.8333, 0.0666], ["C", 0.6667, 1.0, 0.0666], ["C", 0.8333, 0.3333, 0.0666], ["C", 0.0, 0.6667, 0.0666], ["C", 0.0, 0.1667, 0.0666], ["Si", 0.1667, 0.5, 0.1067], ["Si", 0.3333, 0.8333, 0.1067], ["Si", 0.1667, 1.0, 0.1067], ["Si", 0.3333, 0.3333, 0.1067], ["Si", 0.5, 0.6667, 0.1067], ["Si", 0.5, 0.1667, 0.1067], ["Si", 0.6667, 0.5, 0.1067], ["Si", 0.8333, 0.8333, 0.1067], ["Si", 0.6667, 1.0, 0.1067], ["Si", 0.8333, 0.3333, 0.1067], ["Si", 0.0, 0.6667, 0.1067], ["Si", 0.0, 0.1667, 0.1067], ["C", 0.1667, 0.6667, 0.1201], ["C", 0.3333, 0.0, 0.1201], ["C", 0.1667, 0.1667, 0.1201], ["C", 0.3333, 0.5, 0.1201], ["C", 0.5, 0.8333, 0.1201], ["C", 0.5, 0.3333, 0.1201], ["C", 0.6667, 0.6667, 0.1201], ["C", 0.8333, 0.0, 0.1201], ["C", 0.6667, 0.1667, 0.1201], ["C", 0.8333, 0.5, 0.1201], ["C", 0.0, 0.8333, 0.1201], ["C", 0.0, 0.3333, 0.1201], ["Si", 0.1667, 0.6667, 0.1601], ["Si", 0.3333, 0.0, 0.1601], ["Si", 0.1667, 0.1667, 0.1601], ["Si", 0.3333, 0.5, 0.1601], ["Si", 0.5, 0.8333, 0.1601], ["Si", 0.5, 0.3333, 0.1601], ["Si", 0.6667, 0.6667, 0.1601], ["Si", 0.8333, 0.0, 0.1601], ["Si", 0.6667, 0.1667, 0.1601], ["Si", 0.8333, 0.5, 0.1601], ["Si", 0.0, 0.8333, 0.1601], ["Si", 0.0, 0.3333, 0.1601], ["C", 1.0, 0.5, 0.1733], ["C", 0.1667, 0.8333, 0.1733], ["C", 0.0, 0.0, 0.1733], ["C", 0.1667, 0.3333, 0.1733], ["C", 0.3333, 0.6667, 0.1733], ["C", 0.3333, 0.1667, 0.1733], ["C", 0.5, 0.5, 0.1733], ["C", 0.6667, 0.8333, 0.1733], ["C", 0.5, 1.0, 0.1733], ["C", 0.6667, 0.3333, 0.1733], ["C", 0.8333, 0.6667, 0.1733], ["C", 0.8333, 0.1667, 0.1733], ["Si", 1.0, 0.5, 0.2134], ["Si", 0.1667, 0.8333, 0.2134], ["Si", 0.0, 0.0, 0.2134], ["Si", 0.1667, 0.3333, 0.2134], ["Si", 0.3333, 0.6667, 0.2134], ["Si", 0.3333, 0.1667, 0.2134], ["Si", 0.5, 0.5, 0.2134], ["Si", 0.6667, 0.8333, 0.2134], ["Si", 0.5, 1.0, 0.2134], ["Si", 0.6667, 0.3333, 0.2134], ["Si", 0.8333, 0.6667, 0.2134], ["Si", 0.8333, 0.1667, 0.2134], ["C", 0.1667, 0.6667, 0.2268], ["C", 0.3333, 0.0, 0.2268], ["C", 0.1667, 0.1667, 0.2268], ["C", 0.3333, 0.5, 0.2268], ["C", 0.5, 0.8333, 0.2268], ["C", 0.5, 0.3333, 0.2268], ["C", 0.6667, 0.6667, 0.2268], ["C", 0.8333, 0.0, 0.2268], ["C", 0.6667, 0.1667, 0.2268], ["C", 0.8333, 0.5, 0.2268], ["C", 0.0, 0.8333, 0.2268], ["C", 0.0, 0.3333, 0.2268], ["H", 0.1667, 0.6667, 0.2495], ["H", 0.3333, 0.0, 0.2495], ["H", 0.1667, 0.1667, 0.2495], ["H", 0.3333, 0.5, 0.2495], ["H", 0.5, 0.8333, 0.2495], ["H", 0.5, 0.3333, 0.2495], ["H", 0.6667, 0.6667, 0.2495], ["H", 0.8333, 0.0, 0.2495], ["H", 0.6667, 0.1667, 0.2495], ["H", 0.8333, 0.5, 0.2495], ["H", 0.0, 0.8333, 0.2495], ["H", 0.0, 0.3333, 0.2495], ["Zn", 0.9448, 0.7031, 0.6544], ["O", 0.2063, 0.5705, 0.821], ["O", 0.672, 0.5, 0.8456], ["O", 0.6002, 0.7813, 0.7013], ["Zn", 0.8653, 0.3698, 0.6642], ["O", 0.0808, 0.1027, 0.7028], ["O", 0.9712, 0.0248, 0.7627], ["O", 0.8315, 0.2004, 0.9636], ["O", 0.8025, 0.8284, 0.9225], ["O", 0.4959, 0.8646, 0.9009], ["O", 0.1833, 0.2762, 0.7585], ["P", 0.167, 0.6825, 0.6274], ["O", 0.3542, 0.4507, 0.8045], ["O", 0.9339, 0.0481, 0.8607], ["Zn", 0.8069, 0.0265, 0.8326], ["O", 0.481, 0.1856, 0.656], ["P", 0.0269, 0.9455, 0.6964], ["O", 0.1727, 0.368, 0.6174], ["P", 0.7956, 0.4737, 0.7257], ["O", 0.309, 0.6457, 0.9635], ["O", 0.1644, 0.8148, 0.6131], ["O", 0.4474, 0.273, 0.7173], ["O", 0.2226, 0.7356, 0.9059], ["P", 0.2988, 0.5058, 0.8302], ["O", 0.491, 0.9464, 0.7445], ["P", 0.5009, 0.3387, 0.9534], ["O", 0.8431, 0.1403, 0.6132], ["O", 0.8332, 0.0004, 0.6589], ["O", 0.7863, 0.8807, 0.8021], ["O", 0.6365, 0.3409, 0.9665], ["Zn", 0.6603, 0.5106, 0.6416], ["O", 0.779, 0.0436, 0.7165], ["P", 0.1339, 0.141, 0.7766], ["O", 0.4277, 0.4969, 0.7234], ["Zn", 0.8629, 0.9787, 0.896], ["Zn", 0.6742, 0.1227, 0.736], ["O", 0.1688, 0.3161, 0.9656], ["O", 0.6758, 0.5172, 0.7201], ["O", 0.2361, 0.792, 0.7601], ["P", 0.7801, 0.4645, 0.8338], ["O", 0.0177, 0.8063, 0.9255], ["O", 0.5041, 0.4809, 0.6169], ["O", 0.8601, 0.8546, 0.7073], ["P", 0.9088, 0.8224, 0.943], ["O", 0.8689, 0.5896, 0.8088], ["O", 0.3071, 0.6888, 0.6151], ["Zn", 0.5892, 0.9044, 0.9378], ["O", 0.3778, 0.0132, 0.9104], ["O", 0.4093, 0.6898, 0.7628], ["O", 0.0293, 0.352, 0.6614], ["P", 0.736, 0.8874, 0.7157], ["O", 0.8337, 0.6895, 0.9643], ["P", 0.8366, 0.0027, 0.6283], ["O", 0.0067, 0.5192, 0.964], ["O", 0.7033, 0.3231, 0.8154], ["Zn", 0.0318, 0.4192, 0.84], ["O", 0.4937, 0.4696, 0.9658], ["Zn", 0.2485, 0.1561, 0.7251], ["Zn", 0.558, 0.5576, 0.8238], ["P", 0.7521, 0.208, 0.804], ["O", 0.5183, 0.4617, 0.677], ["O", 0.2401, 0.0702, 0.8595], ["O", 0.0343, 0.5403, 0.6143], ["O", 0.108, 0.137, 0.8073], ["Zn", 0.3462, 0.4857, 0.764], ["O", 0.0249, 0.8956, 0.6665], ["Zn", 0.4, 0.6266, 0.6937], ["O", 0.7079, 0.1781, 0.6539], ["O", 0.6546, 0.3092, 0.6151], ["O", 0.8908, 0.7622, 0.7706], ["O", 0.3413, 0.8995, 0.8637], ["P", 0.8406, 0.2253, 0.9299], ["O", 0.3648, 0.1929, 0.9663], ["P", 0.5862, 0.1723, 0.6373], ["O", 0.9706, 0.0003, 0.6141], ["Zn", 0.1511, 0.4616, 0.9465], ["O", 0.3723, 0.0336, 0.8186], ["O", 0.6504, 0.8236, 0.9655], ["O", 0.1823, 0.8467, 0.9678], ["O", 0.746, 0.3197, 0.7185], ["O", 0.6968, 0.8688, 0.6144], ["P", 0.3716, 0.7894, 0.7469], ["O", 0.2147, 0.2724, 0.6622], ["P", 0.358, 0.8703, 0.8964], ["O", 0.3094, 0.1481, 0.613], ["P", 0.509, 0.4294, 0.7082], ["O", 0.5122, 0.1726, 0.8613], ["O", 0.8931, 0.4707, 0.8531], ["O", 0.1194, 0.9057, 0.7157], ["P", 0.7938, 0.6, 0.7813], ["O", 0.6606, 0.0631, 0.8187], ["Zn", 0.1347, 0.1627, 0.8492], ["O", 0.8135, 0.5008, 0.7601], ["O", 0.8331, 0.6717, 0.6167], ["P", 0.1773, 0.3837, 0.6522], ["P", 0.8386, 0.8823, 0.773], ["O", 0.6412, 0.5649, 0.7853], ["O", 0.9096, 0.2662, 0.8132], ["Zn", 0.3372, 0.0014, 0.9492], ["Zn", 0.1343, 0.7374, 0.7178], ["O", 0.2954, 0.5374, 0.6599], ["O", 0.779, 0.069, 0.9186], ["O", 0.1439, 0.6904, 0.6581], ["O", 0.9955, 0.3262, 0.9206], ["O", 0.8085, 0.5094, 0.6633], ["Zn", 0.3699, 0.2739, 0.6442], ["O", 0.2263, 0.0748, 0.7663], ["O", 0.44, 0.6085, 0.8458], ["O", 0.7388, 0.2777, 0.9202], ["O", 0.7327, 0.2081, 0.7727], ["O", 0.5168, 0.0356, 0.6164], ["Zn", 0.0994, 0.6894, 0.9394], ["Zn", 0.2855, 0.9467, 0.7854], ["O", 0.9404, 0.5828, 0.7144], ["O", 0.3072, 0.7195, 0.7168], ["O", 0.4952, 0.3291, 0.9222], ["O", 0.1913, 0.3708, 0.8488], ["Zn", 0.5617, 0.2108, 0.9004], ["P", 0.3667, 0.0521, 0.8506], ["O", 0.7214, 0.8381, 0.7499], ["O", 0.5062, 0.002, 0.9648], ["O", 0.9819, 0.9632, 0.9631]]}, "structure_after_r2scan": {"lattice_angstrom": [[9.228, 5.328, 0.0], [-9.228, 5.328, 0.0], [0.0, 0.0, 47.191]], "sites_fractional": [["Si", 0.0016, 0.5039, 0.5797], ["Si", 0.1675, 0.8344, 0.5787], ["Si", 0.9985, 0.0012, 0.5795], ["Si", 0.1687, 0.338, 0.583], ["Si", 0.3313, 0.6681, 0.58], ["Si", 0.3292, 0.1661, 0.5808], ["Si", 0.5015, 0.4981, 0.5827], ["Si", 0.6701, 0.8356, 0.5796], ["Si", 0.5017, 0.0036, 0.5808], ["Si", 0.6597, 0.3261, 0.5806], ["Si", 0.8314, 0.6685, 0.582], ["Si", 0.8357, 0.1625, 0.5793], ["C", 0.1665, 0.6674, 0.5657], ["C", 0.3345, 0.0002, 0.5673], ["C", 0.164, 0.1701, 0.5678], ["C", 0.3348, 0.5021, 0.569], ["C", 0.5, 0.8346, 0.5687], ["C", 0.4987, 0.3321, 0.5672], ["C", 0.6656, 0.6668, 0.5678], ["C", 0.8334, 0.9989, 0.565], ["C", 0.669, 0.1659, 0.5673], ["C", 0.8302, 0.4979, 0.5691], ["C", 0.0005, 0.8343, 0.5677], ["C", 0.0008, 0.3353, 0.5686], ["Si", 0.1667, 0.6666, 0.5265], ["Si", 0.3338, 0.0001, 0.5273], ["Si", 0.1661, 0.168, 0.5277], ["Si", 0.3337, 0.5, 0.5281], ["Si", 0.4998, 0.8334, 0.5276], ["Si", 0.4998, 0.3333, 0.5276], ["Si", 0.6663, 0.6663, 0.5278], ["Si", 0.8334, 0.9996, 0.5263], ["Si", 0.6669, 0.1665, 0.5272], ["Si", 0.8321, 0.4993, 0.5279], ["Si", 0.9998, 0.8335, 0.5274], ["Si", 0.0004, 0.3335, 0.5277], ["C", 0.1667, 0.5, 0.5141], ["C", 0.3333, 0.8333, 0.5141], ["C", 0.1667, 1.0, 0.5141], ["C", 0.3333, 0.3333, 0.5141], ["C", 0.5, 0.6667, 0.5141], ["C", 0.5, 0.1667, 0.5141], ["C", 0.6667, 0.5, 0.5141], ["C", 0.8333, 0.8333, 0.5141], ["C", 0.6667, 1.0, 0.5141], ["C", 0.8333, 0.3333, 0.5141], ["C", 0.0, 0.6667, 0.5141], ["C", 0.0, 0.1667, 0.5141], ["Si", 0.1667, 0.5, 0.474], ["Si", 0.3333, 0.8333, 0.474], ["Si", 0.1667, 1.0, 0.474], ["Si", 0.3333, 0.3333, 0.474], ["Si", 0.5, 0.6667, 0.474], ["Si", 0.5, 0.1667, 0.474], ["Si", 0.6667, 0.5, 0.474], ["Si", 0.8333, 0.8333, 0.474], ["Si", 0.6667, 1.0, 0.474], ["Si", 0.8333, 0.3333, 0.474], ["Si", 0.0, 0.6667, 0.474], ["Si", 0.0, 0.1667, 0.474], ["C", 0.1667, 0.6667, 0.4606], ["C", 0.3333, 0.0, 0.4606], ["C", 0.1667, 0.1667, 0.4606], ["C", 0.3333, 0.5, 0.4606], ["C", 0.5, 0.8333, 0.4606], ["C", 0.5, 0.3333, 0.4606], ["C", 0.6667, 0.6667, 0.4606], ["C", 0.8333, 0.0, 0.4606], ["C", 0.6667, 0.1667, 0.4606], ["C", 0.8333, 0.5, 0.4606], ["C", 0.0, 0.8333, 0.4606], ["C", 0.0, 0.3333, 0.4606], ["Si", 0.1667, 0.6667, 0.4206], ["Si", 0.3333, 0.0, 0.4206], ["Si", 0.1667, 0.1667, 0.4206], ["Si", 0.3333, 0.5, 0.4206], ["Si", 0.5, 0.8333, 0.4206], ["Si", 0.5, 0.3333, 0.4206], ["Si", 0.6667, 0.6667, 0.4206], ["Si", 0.8333, 0.0, 0.4206], ["Si", 0.6667, 0.1667, 0.4206], ["Si", 0.8333, 0.5, 0.4206], ["Si", 0.0, 0.8333, 0.4206], ["Si", 0.0, 0.3333, 0.4206], ["C", 1.0, 0.5, 0.4074], ["C", 0.1667, 0.8333, 0.4074], ["C", 0.0, 0.0, 0.4074], ["C", 0.1667, 0.3333, 0.4074], ["C", 0.3333, 0.6667, 0.4074], ["C", 0.3333, 0.1667, 0.4074], ["C", 0.5, 0.5, 0.4074], ["C", 0.6667, 0.8333, 0.4074], ["C", 0.5, 1.0, 0.4074], ["C", 0.6667, 0.3333, 0.4074], ["C", 0.8333, 0.6667, 0.4074], ["C", 0.8333, 0.1667, 0.4074], ["Si", 1.0, 0.5, 0.3673], ["Si", 0.1667, 0.8333, 0.3673], ["Si", 0.0, 0.0, 0.3673], ["Si", 0.1667, 0.3333, 0.3673], ["Si", 0.3333, 0.6667, 0.3673], ["Si", 0.3333, 0.1667, 0.3673], ["Si", 0.5, 0.5, 0.3673], ["Si", 0.6667, 0.8333, 0.3673], ["Si", 0.5, 1.0, 0.3673], ["Si", 0.6667, 0.3333, 0.3673], ["Si", 0.8333, 0.6667, 0.3673], ["Si", 0.8333, 0.1667, 0.3673], ["C", 0.1667, 0.6667, 0.3539], ["C", 0.3333, 0.0, 0.3539], ["C", 0.1667, 0.1667, 0.3539], ["C", 0.3333, 0.5, 0.3539], ["C", 0.5, 0.8333, 0.3539], ["C", 0.5, 0.3333, 0.3539], ["C", 0.6667, 0.6667, 0.3539], ["C", 0.8333, 0.0, 0.3539], ["C", 0.6667, 0.1667, 0.3539], ["C", 0.8333, 0.5, 0.3539], ["C", 0.0, 0.8333, 0.3539], ["C", 0.0, 0.3333, 0.3539], ["H", 0.1667, 0.6667, 0.3312], ["H", 0.3333, 0.0, 0.3312], ["H", 0.1667, 0.1667, 0.3312], ["H", 0.3333, 0.5, 0.3312], ["H", 0.5, 0.8333, 0.3312], ["H", 0.5, 0.3333, 0.3312], ["H", 0.6667, 0.6667, 0.3312], ["H", 0.8333, 0.0, 0.3312], ["H", 0.6667, 0.1667, 0.3312], ["H", 0.8333, 0.5, 0.3312], ["H", 0.0, 0.8333, 0.3312], ["H", 0.0, 0.3333, 0.3312], ["Si", 0.0029, 0.505, 0.9987], ["Si", 0.1698, 0.8337, 0.0019], ["Si", 0.996, 0.9929, 0.9989], ["Si", 0.1675, 0.3293, 0.9993], ["Si", 0.3295, 0.6629, 0.9978], ["Si", 0.3353, 0.168, 0.0028], ["Si", 0.4982, 0.4984, 0.0013], ["Si", 0.6615, 0.8311, 0.9995], ["Si", 0.5033, 0.9981, 0.9997], ["Si", 0.6644, 0.3338, 0.0018], ["Si", 0.8329, 0.6695, 0.0002], ["Si", 0.8361, 0.1737, 0.9986], ["C", 0.1669, 0.6665, 0.0139], ["C", 0.3374, 0.0025, 0.0138], ["C", 0.1638, 0.1604, 0.0126], ["C", 0.3331, 0.4986, 0.013], ["C", 0.4964, 0.8305, 0.0132], ["C", 0.4995, 0.334, 0.0153], ["C", 0.6658, 0.6655, 0.0132], ["C", 0.8334, 0.0024, 0.0115], ["C", 0.6682, 0.1682, 0.0129], ["C", 0.833, 0.5013, 0.0122], ["C", 0.9996, 0.832, 0.0138], ["C", 0.0019, 0.3362, 0.0124], ["Si", 0.1669, 0.666, 0.0532], ["Si", 0.3344, 0.0002, 0.0536], ["Si", 0.1653, 0.1649, 0.0531], ["Si", 0.3333, 0.5004, 0.053], ["Si", 0.4986, 0.8322, 0.0529], ["Si", 0.4998, 0.3335, 0.0544], ["Si", 0.6661, 0.6663, 0.0532], ["Si", 0.8336, 0.0011, 0.0524], ["Si", 0.6672, 0.1666, 0.0531], ["Si", 0.8338, 0.5005, 0.053], ["Si", 0.9996, 0.833, 0.0535], ["Si", 0.0005, 0.3341, 0.0526], ["C", 0.1667, 0.5, 0.0666], ["C", 0.3333, 0.8333, 0.0666], ["C", 0.1667, 1.0, 0.0666], ["C", 0.3333, 0.3333, 0.0666], ["C", 0.5, 0.6667, 0.0666], ["C", 0.5, 0.1667, 0.0666], ["C", 0.6667, 0.5, 0.0666], ["C", 0.8333, 0.8333, 0.0666], ["C", 0.6667, 1.0, 0.0666], ["C", 0.8333, 0.3333, 0.0666], ["C", 0.0, 0.6667, 0.0666], ["C", 0.0, 0.1667, 0.0666], ["Si", 0.1667, 0.5, 0.1067], ["Si", 0.3333, 0.8333, 0.1067], ["Si", 0.1667, 1.0, 0.1067], ["Si", 0.3333, 0.3333, 0.1067], ["Si", 0.5, 0.6667, 0.1067], ["Si", 0.5, 0.1667, 0.1067], ["Si", 0.6667, 0.5, 0.1067], ["Si", 0.8333, 0.8333, 0.1067], ["Si", 0.6667, 1.0, 0.1067], ["Si", 0.8333, 0.3333, 0.1067], ["Si", 0.0, 0.6667, 0.1067], ["Si", 0.0, 0.1667, 0.1067], ["C", 0.1667, 0.6667, 0.1201], ["C", 0.3333, 0.0, 0.1201], ["C", 0.1667, 0.1667, 0.1201], ["C", 0.3333, 0.5, 0.1201], ["C", 0.5, 0.8333, 0.1201], ["C", 0.5, 0.3333, 0.1201], ["C", 0.6667, 0.6667, 0.1201], ["C", 0.8333, 0.0, 0.1201], ["C", 0.6667, 0.1667, 0.1201], ["C", 0.8333, 0.5, 0.1201], ["C", 0.0, 0.8333, 0.1201], ["C", 0.0, 0.3333, 0.1201], ["Si", 0.1667, 0.6667, 0.1601], ["Si", 0.3333, 0.0, 0.1601], ["Si", 0.1667, 0.1667, 0.1601], ["Si", 0.3333, 0.5, 0.1601], ["Si", 0.5, 0.8333, 0.1601], ["Si", 0.5, 0.3333, 0.1601], ["Si", 0.6667, 0.6667, 0.1601], ["Si", 0.8333, 0.0, 0.1601], ["Si", 0.6667, 0.1667, 0.1601], ["Si", 0.8333, 0.5, 0.1601], ["Si", 0.0, 0.8333, 0.1601], ["Si", 0.0, 0.3333, 0.1601], ["C", 1.0, 0.5, 0.1733], ["C", 0.1667, 0.8333, 0.1733], ["C", 0.0, 0.0, 0.1733], ["C", 0.1667, 0.3333, 0.1733], ["C", 0.3333, 0.6667, 0.1733], ["C", 0.3333, 0.1667, 0.1733], ["C", 0.5, 0.5, 0.1733], ["C", 0.6667, 0.8333, 0.1733], ["C", 0.5, 1.0, 0.1733], ["C", 0.6667, 0.3333, 0.1733], ["C", 0.8333, 0.6667, 0.1733], ["C", 0.8333, 0.1667, 0.1733], ["Si", 1.0, 0.5, 0.2134], ["Si", 0.1667, 0.8333, 0.2134], ["Si", 0.0, 0.0, 0.2134], ["Si", 0.1667, 0.3333, 0.2134], ["Si", 0.3333, 0.6667, 0.2134], ["Si", 0.3333, 0.1667, 0.2134], ["Si", 0.5, 0.5, 0.2134], ["Si", 0.6667, 0.8333, 0.2134], ["Si", 0.5, 1.0, 0.2134], ["Si", 0.6667, 0.3333, 0.2134], ["Si", 0.8333, 0.6667, 0.2134], ["Si", 0.8333, 0.1667, 0.2134], ["C", 0.1667, 0.6667, 0.2268], ["C", 0.3333, 0.0, 0.2268], ["C", 0.1667, 0.1667, 0.2268], ["C", 0.3333, 0.5, 0.2268], ["C", 0.5, 0.8333, 0.2268], ["C", 0.5, 0.3333, 0.2268], ["C", 0.6667, 0.6667, 0.2268], ["C", 0.8333, 0.0, 0.2268], ["C", 0.6667, 0.1667, 0.2268], ["C", 0.8333, 0.5, 0.2268], ["C", 0.0, 0.8333, 0.2268], ["C", 0.0, 0.3333, 0.2268], ["H", 0.1667, 0.6667, 0.2495], ["H", 0.3333, 0.0, 0.2495], ["H", 0.1667, 0.1667, 0.2495], ["H", 0.3333, 0.5, 0.2495], ["H", 0.5, 0.8333, 0.2495], ["H", 0.5, 0.3333, 0.2495], ["H", 0.6667, 0.6667, 0.2495], ["H", 0.8333, 0.0, 0.2495], ["H", 0.6667, 0.1667, 0.2495], ["H", 0.8333, 0.5, 0.2495], ["H", 0.0, 0.8333, 0.2495], ["H", 0.0, 0.3333, 0.2495], ["Zn", 0.9264, 0.7012, 0.6509], ["O", 0.2349, 0.5408, 0.8186], ["O", 0.7056, 0.4759, 0.8458], ["O", 0.61, 0.7356, 0.7011], ["Zn", 0.8638, 0.3682, 0.661], ["O", 0.1058, 0.0708, 0.7064], ["O", 0.9734, 0.9802, 0.7628], ["O", 0.8331, 0.198, 0.9639], ["O", 0.8032, 0.8249, 0.9233], ["O", 0.4986, 0.8451, 0.9032], ["O", 0.1797, 0.237, 0.762], ["P", 0.1689, 0.6776, 0.6275], ["O", 0.3749, 0.4114, 0.8044], ["O", 0.9452, 0.0313, 0.8618], ["Zn", 0.8298, 0.9828, 0.8304], ["O", 0.4603, 0.1402, 0.6569], ["P", 0.0411, 0.9173, 0.6963], ["O", 0.1709, 0.3608, 0.6175], ["P", 0.8018, 0.4307, 0.7236], ["O", 0.3111, 0.6464, 0.9638], ["O", 0.165, 0.8102, 0.6142], ["O", 0.4559, 0.2283, 0.7194], ["O", 0.2245, 0.7266, 0.9066], ["P", 0.3203, 0.4712, 0.8295], ["O", 0.4876, 0.8998, 0.7415], ["P", 0.5023, 0.3347, 0.9534], ["O", 0.8441, 0.1367, 0.6138], ["O", 0.8333, 0.9907, 0.659], ["O", 0.7908, 0.8284, 0.8018], ["O", 0.6377, 0.3381, 0.9666], ["Zn", 0.6456, 0.4925, 0.6403], ["O", 0.7811, 0.9986, 0.7182], ["P", 0.132, 0.0986, 0.778], ["O", 0.4332, 0.4526, 0.7248], ["Zn", 0.8654, 0.9775, 0.8972], ["Zn", 0.6702, 0.0783, 0.7352], ["O", 0.1715, 0.3148, 0.9659], ["O", 0.6795, 0.4727, 0.7191], ["O", 0.2433, 0.7569, 0.7627], ["P", 0.8035, 0.429, 0.8332], ["O", 0.0198, 0.8052, 0.9258], ["O", 0.5031, 0.4871, 0.6166], ["O", 0.8738, 0.8238, 0.7067], ["P", 0.9107, 0.8199, 0.9435], ["O", 0.8907, 0.5456, 0.8067], ["O", 0.3064, 0.6808, 0.6155], ["Zn", 0.591, 0.8999, 0.9397], ["O", 0.3867, 0.0019, 0.9106], ["O", 0.4067, 0.6458, 0.7609], ["O", 0.0316, 0.3573, 0.661], ["P", 0.7425, 0.8445, 0.716], ["O", 0.8371, 0.6874, 0.9648], ["P", 0.8356, 0.9969, 0.6283], ["O", 0.0079, 0.5166, 0.9642], ["O", 0.7141, 0.2842, 0.8164], ["Zn", 0.0504, 0.3842, 0.8334], ["O", 0.4947, 0.4656, 0.9655], ["Zn", 0.2661, 0.0841, 0.7281], ["Zn", 0.5762, 0.5115, 0.8241], ["P", 0.7611, 0.1726, 0.8022], ["O", 0.505, 0.4051, 0.6778], ["O", 0.2518, 0.0433, 0.8591], ["O", 0.0327, 0.5378, 0.6151], ["O", 0.0955, 0.0829, 0.8086], ["Zn", 0.3441, 0.4435, 0.7645], ["O", 0.0381, 0.8878, 0.665], ["Zn", 0.4051, 0.586, 0.6958], ["O", 0.7057, 0.1749, 0.6536], ["O", 0.636, 0.2946, 0.6161], ["O", 0.903, 0.7201, 0.7699], ["O", 0.3599, 0.8834, 0.8643], ["P", 0.8447, 0.2234, 0.9305], ["O", 0.3663, 0.1891, 0.9663], ["P", 0.577, 0.1544, 0.6373], ["O", 0.9698, 0.9951, 0.6142], ["Zn", 0.1546, 0.4614, 0.9472], ["O", 0.3938, 0.0156, 0.819], ["O", 0.6525, 0.8174, 0.9663], ["O", 0.1833, 0.8455, 0.9679], ["O", 0.7483, 0.2752, 0.7177], ["O", 0.6955, 0.8651, 0.6144], ["P", 0.3638, 0.7461, 0.7464], ["O", 0.1865, 0.2431, 0.6621], ["P", 0.3651, 0.8564, 0.8977], ["O", 0.3126, 0.1505, 0.6136], ["P", 0.5095, 0.3818, 0.7093], ["O", 0.5247, 0.1583, 0.8619], ["O", 0.9193, 0.4335, 0.8514], ["O", 0.1268, 0.8563, 0.7124], ["P", 0.8104, 0.556, 0.78], ["O", 0.6902, 0.0337, 0.8194], ["Zn", 0.1453, 0.1332, 0.8503], ["O", 0.8312, 0.4626, 0.7576], ["O", 0.8253, 0.6704, 0.6157], ["P", 0.1727, 0.3695, 0.6519], ["P", 0.8449, 0.8342, 0.7726], ["O", 0.6579, 0.5163, 0.7853], ["O", 0.9258, 0.2471, 0.8049], ["Zn", 0.3383, 0.998, 0.9492], ["Zn", 0.1391, 0.6877, 0.7007], ["O", 0.3011, 0.5147, 0.6613], ["O", 0.7809, 0.0664, 0.9192], ["O", 0.1544, 0.6835, 0.6586], ["O", 0.9997, 0.3219, 0.9213], ["O", 0.804, 0.5064, 0.6606], ["Zn", 0.3433, 0.2276, 0.6499], ["O", 0.228, 0.0335, 0.7688], ["O", 0.4599, 0.5672, 0.8458], ["O", 0.7444, 0.2773, 0.9206], ["O", 0.706, 0.1576, 0.7726], ["O", 0.5174, 0.0217, 0.6161], ["Zn", 0.0992, 0.6866, 0.9398], ["Zn", 0.3007, 0.9078, 0.7881], ["O", 0.9423, 0.5355, 0.7104], ["O", 0.2967, 0.6718, 0.7166], ["O", 0.4966, 0.321, 0.9222], ["O", 0.2046, 0.3388, 0.8475], ["Zn", 0.5669, 0.2042, 0.9012], ["P", 0.3835, 0.0332, 0.8509], ["O", 0.7273, 0.7871, 0.7494], ["O", 0.5073, 0.9995, 0.9651], ["O", 0.9829, 0.9605, 0.9634]]}, "definitions": "The barrier for holes is the channel's valence edge less the insulator's, and that for electrons is the insulator's conduction edge less the channel's. By our own rule, the glass's valence edge passes over one filled level for every 20 anions, which in oxides usually puts it 0.2 to 0.7 eV under the highest, and with nitrogen can put it further. Its conduction edge passes over up to as many empty levels that are spread over fewer than ten atoms.", "run_times": ["r²SCAN and HSE06 on the channel's crystal (8 atoms): 8 s on 16 vCPUs (Intel Xeon).", "melt, quench and vibrations of the glass with PET-MAD, 6 runs (121 atoms): 2,062 to 3,114 s each on 4 vCPUs (AMD EPYC).", "r²SCAN relaxation of the glass in the DFT code, 6 runs (121 atoms): 176 to 872 s each on 16 vCPUs (AMD EPYC, Intel Xeon).", "levels of the glass in the DFT code, once with HSE06 and twice with dielectric-dependent PBE0, 6 runs (121 atoms): 403 to 931 s each on 16 vCPUs (AMD EPYC, Intel Xeon).", "melt and quench of the insulator on the channel with PET-MAD, 10 runs (290 atoms): 1,083 to 2,043 s each on 16 vCPUs (AMD EPYC, Intel Xeon).", "r²SCAN relaxation of the stack in the DFT code, 10 runs (386 atoms): 323 to 937 s each on 16 vCPUs (Intel Xeon)."]}